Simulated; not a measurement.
{"formula": "Mn2Fe3Sb(PO4)6", "space_group": "R3", "property": "electric field gradients and quadrupole couplings", "method": {"name": "r²SCAN+U (U = 1.7 eV on Mn and 2.5 eV on Fe)", "program": "dft", "known_error": "In our tests on 74 crystals, none a known magnet or with a U, 83 quadrupole couplings lay typically 10% from the measured ones, but small ones can be far off, and in four salts with nearly degenerate d orbitals Fe's Mössbauer splittings were mostly 1.6 to 3 times too large."}, "notes": ["The gradients are for atoms at rest. Vzz is the tensor's principal value of largest size. A coupling is the size of eQVzz/h, for the isotope's tabulated quadrupole moment Q (Stone, IAEA, INDC(NDS)-0833, 2021). A site's number counts its element's sites in the structure's order.", "Spin–orbit coupling is left out, which can move the gradients at and beside Sb. In our tests it moved some heavy elements' by next to nothing, and Bi's in Bi₂Se₃ by over half.", "The gradients are those of the magnetic state, whose order, uneven filling of the orbitals or slight distortion can give a site a gradient or an asymmetry that the structure's symmetry forbids. Where it makes a site's atoms differ, the largest is given. An NQR line leaves out the hyperfine field of that order, which would split it.", "The remaining notes are on the crystal's structure and ground state.", "In our tests on oxides, the gap in r²SCAN with a U missed measured ones by 0.5 eV on average, and was about as often too wide as too narrow.", "r²SCAN+U can choose the wrong magnetic order, or give one to a crystal that really has none."], "caution": "Some of these results are doubtful; see the notes after them.", "values": {"sites": {"Mn1": {"Vzz_1e21_V_per_m2": -3.31, "asymmetry": 0.0, "isotope": "55Mn", "quadrupole_coupling_size_MHz": 26.4, "highest_NQR_line_MHz": 7.93}, "Mn2": {"Vzz_1e21_V_per_m2": -3.83, "asymmetry": 0.0, "isotope": "55Mn", "quadrupole_coupling_size_MHz": 30.6, "highest_NQR_line_MHz": 9.17}, "Fe1": {"Vzz_1e21_V_per_m2": 1.82, "asymmetry": 0.0}, "Fe2": {"Vzz_1e21_V_per_m2": 0.82, "asymmetry": 0.0}, "Fe3": {"Vzz_1e21_V_per_m2": 0.67, "asymmetry": 0.0}, "Sb": {"Vzz_1e21_V_per_m2": -0.084, "asymmetry": 0.0, "Vzz_axis": "along c", "isotope": "121Sb", "quadrupole_coupling_size_MHz": 1.1, "highest_NQR_line_MHz": 0.331}, "P1": {"Vzz_1e21_V_per_m2": 3.77, "asymmetry": 0.21}, "P2": {"Vzz_1e21_V_per_m2": 3.72, "asymmetry": 0.38}, "O1": {"Vzz_1e21_V_per_m2": 11.5, "asymmetry": 0.92, "isotope": "17O", "quadrupole_coupling_size_MHz": 7.13, "highest_NQR_line_MHz": 1.91}, "O2": {"Vzz_1e21_V_per_m2": 9.34, "asymmetry": 0.7, "isotope": "17O", "quadrupole_coupling_size_MHz": 5.78, "highest_NQR_line_MHz": 1.61}, "O3": {"Vzz_1e21_V_per_m2": 14.7, "asymmetry": 0.21, "isotope": "17O", "quadrupole_coupling_size_MHz": 9.11, "highest_NQR_line_MHz": 2.71}, "O4": {"Vzz_1e21_V_per_m2": 9.97, "asymmetry": 0.16, "isotope": "17O", "quadrupole_coupling_size_MHz": 6.17, "highest_NQR_line_MHz": 1.84}, "O5": {"Vzz_1e21_V_per_m2": 10.2, "asymmetry": 0.17, "isotope": "17O", "quadrupole_coupling_size_MHz": 6.34, "highest_NQR_line_MHz": 1.89}, "O6": {"Vzz_1e21_V_per_m2": 10.2, "asymmetry": 0.18, "isotope": "17O", "quadrupole_coupling_size_MHz": 6.33, "highest_NQR_line_MHz": 1.89}, "O7": {"Vzz_1e21_V_per_m2": 9.42, "asymmetry": 0.59, "isotope": "17O", "quadrupole_coupling_size_MHz": 5.83, "highest_NQR_line_MHz": 1.65}, "O8": {"Vzz_1e21_V_per_m2": 9.72, "asymmetry": 0.66, "isotope": "17O", "quadrupole_coupling_size_MHz": 6.02, "highest_NQR_line_MHz": 1.68}}}, "structure": {"cell": {"a": 8.589, "c": 21.082}, "sites": [["Mn", "3a", 0, 0, -0.0009], ["Mn", "3a", 0, 0, 0.4931], ["Fe", "3a", 0, 0, 0.1396], ["Fe", "3a", 0, 0, 0.3478], ["Fe", "3a", 0, 0, 0.6377], ["Sb", "3a", 0, 0, 0.8493], ["P", "9b", 0.0024, 0.7088, 0.2426], ["P", "9b", 0.0394, 0.3701, 0.4085], ["O", "9b", 0.0175, 0.8381, 0.9135], ["O", "9b", 0.0183, 0.1833, 0.4157], ["O", "9b", 0.1393, 0.4687, 0.471], ["O", "9b", 0.1391, 0.672, 0.8492], ["O", "9b", 0.1392, 0.6745, 0.9696], ["O", "9b", 0.1442, 0.4702, 0.3507], ["O", "9b", 0.1647, 0.6811, 0.2379], ["O", "9b", 0.1689, 0.4788, 0.7387]], "relaxed_in": "r²SCAN+U (U = 1.7 eV on Mn and 2.5 eV on Fe)", "starting_structure": "a calculated one from the Materials Project"}, "ground_state": {"method": "r²SCAN+U", "program": "dft", "energy_above_hull_meV_per_atom": 9, "magnetic_order": "ferrimagnetic"}, "notes_on_the_results": {"notes": ["By Löwdin's projections, Sb's p orbital along the axis of Vzz holds 0.56 electrons, and the two across it 0.55 each on average. These counts move charge from anions to cations, so they compare only between sites with like neighbours, and to about 0.03 electron. In our tests an imbalance of under 0.2 electron followed the gradient poorly.", "Where the asymmetry is near 1, Vzz's sign and axis say little."]}, "run_times": {"this_property": ["r²SCAN+U single point with electric field gradients (36 atoms, 98 k-points, spin-polarised): 73 s on 16 vCPUs (Intel Xeon).", "r²SCAN+U single point (36 atoms, 98 k-points, spin-polarised): 87 s on 16 vCPUs (AMD EPYC).", "Together these used 43 vCPU-minutes."]}}